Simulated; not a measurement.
{"formula": "CeYCu2O2Te2", "space_group": "P4mm", "property": "electric field gradients and quadrupole couplings", "method": {"name": "r²SCAN", "program": "dft", "known_error": "In our tests on 74 crystals, none a known magnet or with a U, 83 quadrupole couplings lay typically 10% from the measured ones, but small ones can be far off, and in four salts with nearly degenerate d orbitals Fe's Mössbauer splittings were mostly 1.6 to 3 times too large."}, "notes": ["The gradients are for atoms at rest. Vzz is the tensor's principal value of largest size. A coupling is the size of eQVzz/h, for the isotope's tabulated quadrupole moment Q (Stone, IAEA, INDC(NDS)-0833, 2021). A site's number counts its element's sites in the structure's order.", "Spin–orbit coupling is left out, which can move the gradients at and beside Ce and Te. In our tests it moved some heavy elements' by next to nothing, and Bi's in Bi₂Se₃ by over half.", "The remaining notes are on the crystal's structure and ground state.", "r²SCAN leaves the 4f electron of trivalent Ce at the Fermi level, which can make an insulator a metal. A partly filled 4f shell has several states in r²SCAN, and a calculation can end in one that is up to 0.1 eV per atom above the lowest.", "Beside the open 4f shell of trivalent Ce, Eu or Yb, the gap in r²SCAN usually opens at the 4f levels, and was 4 to 8 times too narrow in our tests on five oxides.", "r²SCAN can choose the wrong magnetic order, or give one to a crystal that really has none."], "caution": "Some of these results are doubtful; see the notes after them.", "values": {"sites": {"Ce": {"Vzz_1e21_V_per_m2": null}, "Y": {"Vzz_1e21_V_per_m2": 10.3, "asymmetry": 0.06}, "Cu": {"Vzz_1e21_V_per_m2": 0.64, "asymmetry": 0.85, "isotope": "63Cu", "quadrupole_coupling_size_MHz": 3.39, "highest_NQR_line_MHz": 1.89}, "O": {"Vzz_1e21_V_per_m2": -1.16, "asymmetry": 0.37, "isotope": "17O", "quadrupole_coupling_size_MHz": 0.721, "highest_NQR_line_MHz": 0.211}, "Te1": {"Vzz_1e21_V_per_m2": 6.35, "asymmetry": 0.12}, "Te2": {"Vzz_1e21_V_per_m2": 8.47, "asymmetry": 0.17}}}, "structure": {"cell": {"a": 4.062, "c": 9.373}, "sites": [["Ce", "1a", 0, 0, 0], ["Y", "1b", 0.5, 0.5, 0.2384], ["Cu", "2c", 0.5, 0, 0.6213], ["O", "2c", 0.5, 0, 0.1294], ["Te", "1a", 0, 0, 0.4399], ["Te", "1b", 0.5, 0.5, 0.8013]], "relaxed_in": "r²SCAN", "starting_structure": "a calculated one from the Open Quantum Materials Database"}, "ground_state": {"method": "r²SCAN", "program": "dft", "energy_above_hull_meV_per_atom": 37, "magnetic_order": "antiferromagnetic", "kind_of_order_is_decided_in_this_method": false}, "notes_on_the_results": {"notes": ["In 10²¹ V/m², Vzz comes out as +7.74 (asymmetry 0.28) at Ce. That isn't given as a value, since the f shell may be partly filled, and this calculation can't be relied on for which of its orbitals are filled.", "By Löwdin's projections, Cu's d orbitals hold 9.86 electrons, and dxy + dx²−y² − (dxz + dyz)/2 − dz² is 0.00, with z along the axis of Vzz. These counts move charge from anions to cations, so they compare only between sites with like neighbours, and to about 0.03 electron. A positive imbalance makes Vzz more positive, but uneven p orbitals, which aren't counted, often outweigh it.", "The gradients are those of the magnetic state, whose order, uneven filling of the orbitals or slight distortion can give a site a gradient or an asymmetry that the structure's symmetry forbids. Where it makes a site's atoms differ, the largest is given. Vzz runs from −0.63 to +0.64 at Cu and from −1.16 to −0.75 at O. An NQR line leaves out the hyperfine field of that order, which would split it.", "Where the asymmetry is near 1, Vzz's sign and axis say little.", "The remaining notes are on the crystal's structure and ground state.", "The magnetic order is undecided, since the states that were compared may fill their orbitals differently."]}, "run_times": {"this_property": ["r²SCAN single point with electric field gradients (16 atoms, 120 k-points, spin-polarised): 50 s on 16 vCPUs (Intel Xeon).", "r²SCAN single point (16 atoms, 120 k-points, spin-polarised): 58 s on 16 vCPUs (Intel Xeon).", "Together these used 29 vCPU-minutes."]}}